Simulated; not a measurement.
{"formula": "Au2O(SeO3)2", "space_group": "Pba2", "property": "Seebeck coefficient against doping and temperature", "of": {"carriers": "electrons"}, "method": {"name": "Boltzmann equation at a constant relaxation time, on r²SCAN's bands with spin–orbit coupling and without rVV10", "program": "The DFT code and BoltzTraP2 26.3.1", "known_error": "In our only tests with gaps over 1 eV in r²SCAN, on three oxides and TiCoSb, whose gaps reach 2.2 eV, it fell short of all 14 measured coefficients, typically by a third. Our checks add no k-points between the lines that a note describes, so a value can occasionally be off by several times what they show, above all where many bands cross near an edge, as in a supercell."}, "notes": ["Each mass is that of one parabolic band with as many electrons and the same conductivity or Seebeck coefficient.", "The values without an axis are for grains of all orientations side by side.", "While one sign of carrier conducts, the coefficient depends on how the relaxation time changes with energy, and not on its length. The second set of values has scattering in proportion to the density of states, which in doped crystals missed measurements by more, nearly always falling short, and sometimes had the wrong sign.", "The highest power factor is sought among the dopings of 10¹⁷ to 10²¹ per cm³ that give the coefficient the carriers' own sign, and leave the Fermi level within 0.5 eV of the gap.", "Doping only moves the Fermi level in the static crystal's bands, which is crude at 10²¹ per cm³. Phonon drag and polarons are left out, and whether the crystal can be so doped or so heated isn't calculated.", "The remaining notes are on the crystal's structure and ground state.", "In our tests on compounds of Rh, Ir, Pd, Pt or Au with oxygen or a halogen, the gap in r²SCAN+rVV10 was typically 30 to 50% narrower than HSE06's, which may itself be too wide."], "values": {"net_doping_per_cm3": [1e+18, 1e+19, 1e+20, 1e+21], "seebeck_coefficient_microvolt_per_K": {"300 K": [-513, -317, -141, -45], "600 K": [-613, -416, -226, -87], "900 K": [-677, -479, -286, -122]}, "seebeck_coefficient_with_scattering_by_density_of_states_microvolt_per_K": {"300 K": [-460, -265, -93, 2], "600 K": [-547, -350, -160, -12], "900 K": [-602, -404, -210, -40]}, "seebeck_coefficient_by_axis_microvolt_per_K": {"a": {"300 K": [-511, -315, -138, -36], "600 K": [-604, -407, -216, -68], "900 K": [-660, -463, -268, -98]}, "b": {"300 K": [-516, -320, -144, -51], "600 K": [-621, -423, -235, -99], "900 K": [-689, -491, -298, -136]}, "c": {"300 K": [-509, -313, -136, -36], "600 K": [-603, -406, -216, -72], "900 K": [-662, -464, -270, -104]}}, "conductivity_over_relaxation_time_1e18_per_ohm_m_s": {"300 K": [0.025, 0.25, 2.4, 17], "600 K": [0.021, 0.21, 2.1, 15], "900 K": [0.017, 0.17, 1.7, 13]}, "conductivity_over_relaxation_time_by_axis_1e18_per_ohm_m_s": {"a": {"300 K": [0.023, 0.23, 2.1, 13], "600 K": [0.019, 0.19, 1.8, 11], "900 K": [0.014, 0.14, 1.4, 9.2]}, "b": {"300 K": [0.04, 0.4, 3.8, 30], "600 K": [0.036, 0.35, 3.4, 27], "900 K": [0.03, 0.3, 2.9, 24]}, "c": {"300 K": [0.012, 0.12, 1.1, 6.8], "600 K": [0.01, 0.1, 0.94, 6.0], "900 K": [0.0077, 0.076, 0.73, 5.0]}}, "undoped_seebeck_coefficient_microvolt_per_K": {"900 K": -973}, "undoped_seebeck_coefficient_with_scattering_by_density_of_states_microvolt_per_K": {"900 K": -943}, "undoped_seebeck_coefficient_by_axis_microvolt_per_K": {"a": {"900 K": -883}, "b": {"900 K": -1024}, "c": {"900 K": -951}}, "undoped_conductivity_over_relaxation_time_1e18_per_ohm_m_s": {"900 K": 0.00033}, "undoped_conductivity_over_relaxation_time_by_axis_1e18_per_ohm_m_s": {"a": {"900 K": 0.00028}, "b": {"900 K": 0.00056}, "c": {"900 K": 0.00015}}, "undoped_carriers_of_each_sign_per_cm3": {"900 K": 1.9e+16}, "fermi_level_above_the_conduction_band_bottom_eV": {"300 K": [-0.09, -0.03, 0.05, 0.24], "600 K": [-0.24, -0.12, 0.01, 0.21], "900 K": [-0.42, -0.24, -0.06, 0.18]}, "conductivity_mass_in_electron_masses": {"300 K": [1.1, 1.1, 1.2, 1.7], "600 K": [1.3, 1.3, 1.4, 1.9], "900 K": [1.6, 1.6, 1.7, 2.2]}, "seebeck_mass_in_electron_masses": {"300 K": [1.2, 1.2, 1.2, 1.5], "600 K": [1.3, 1.3, 1.3, 1.5], "900 K": [1.4, 1.4, 1.4, 1.5]}, "highest_power_factor_over_relaxation_time_1e10_W_per_m_K2_s": {"300 K": 4.7, "600 K": 13, "900 K": 20}, "doping_at_that_power_factor_per_cm3": {"300 K": 1e+20, "600 K": 4e+20, "900 K": 6e+20}, "seebeck_coefficient_at_that_power_factor_microvolt_per_K": {"300 K": -134, "600 K": -139, "900 K": -158}, "gap_of_these_bands_eV": 1.72}, "structure": {"cell": {"a": 6.911, "b": 11.419, "c": 3.977}, "sites": [["Au", "4c", 0.1927, 0.0645, 0], ["Se", "4c", 0.1059, 0.3271, 0.2644], ["O", "2a", 0, 0, 0.6879], ["O", "4c", 0.0324, 0.2107, 0.0148], ["O", "4c", 0.1223, 0.6247, 0.3614], ["O", "4c", 0.1587, 0.4173, 0.9298]], "relaxed_in": "r²SCAN+rVV10", "starting_structure": "a calculated one from the Materials Project"}, "ground_state": {"method": "r²SCAN+rVV10", "program": "dft", "energy_above_hull_meV_per_atom": 5, "magnetic_order": "none"}, "notes_on_the_results": {"notes": ["The bands have a gap of 1.72 eV, against a gap of 1.70 eV without spin–orbit coupling.", "Within 0.3 eV of their bottom, the conduction bands have minima at the zone-boundary point k = (0, 0, 0.5) (one valley). Here k is in the reciprocal axes of the conventional cell. Valleys with a barrier of under 15 meV between them count as one. Where two bands cross, the interpolation can make the crossing look like a valley.", "The sums count the calculated bands' states within 1.2 eV of the band edges, with BoltzTraP2's limit on the Fermi function's argument (fd._FD_XMAX) set to 60. For the second set, our script finds the mean squared velocity at each energy in bins of 0.005 meV, on up to eight randomly shifted k-meshes.", "BoltzTraP2 interpolated the bands from 639 k-points that symmetry leaves distinct, and misses further points near the edges by about 1 meV. The crystal's lattice planes lie up to 11.4 Å apart, so each k-point near a band edge was put on a line of 16 across the zone, at right angles to those planes. As a check, the sums were repeated with lines of half as many, and with a Fourier series that is smoother from one line to the next, each time with other random shifts. That changes the given tables of Seebeck coefficients and conductivities by 2% or less, with a coefficient's size taken as at least 86 μV/K and at most 500.", "The undoped values hang on the gap, and the coefficient above all on the assumption that electrons and holes have the same relaxation time. At 900 K they hold only for a perfect crystal, since a real one's defects can outnumber so few carriers. At 300 and 600 K so few carriers cross the gap that they aren't given."]}, "run_times": {"this_property": ["r²SCAN single point, 2 runs (22 atoms): 20 s (30 k-points) and 49 s (120 k-points) on 4 vCPUs (AMD EPYC).", "r²SCAN single point with band energies (22 atoms, 30 k-points, bands at 72 k-points): 19 s on 16 vCPUs (AMD EPYC).", "r²SCAN single point with band energies, 2 runs (22 atoms, 30 k-points): 22 s (bands at 8 k-points) and 32 s (bands at 26 k-points) on 4 vCPUs (AMD EPYC).", "r²SCAN+SOC single point with band energies, 3 runs (22 atoms, 30 k-points): from 34 s (bands at 17 k-points) to 77 s (bands at 86 k-points) on 16 vCPUs (AMD EPYC), summing to 2.5 min.", "r²SCAN+SOC single point with band energies, 3 runs (22 atoms, 30 k-points, bands at 178 k-points): 3.8 to 7.5 min each on 16 vCPUs (Intel Xeon), summing to 15 min.", "BoltzTraP2, band interpolation and Boltzmann transport, 3 runs (22 atoms, 28 bands): from 29 s (346 irreducible k-points) to 39 s (639 irreducible k-points) on 4 vCPUs (AMD EPYC), summing to 1.8 min.", "BoltzTraP2, band interpolation and search for valleys (22 atoms, 28 bands, 111 irreducible k-points): 3 s on 4 vCPUs (AMD EPYC).", "Together these used 5.1 vCPU-hours."]}}